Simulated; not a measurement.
{"formula": "Sn3(PO4)2", "space_group": "P2_1/c", "property": "surface energy and band edges", "of": {"face": "(1 0 2)", "termination": "Sn, with O at 0.41 Å beneath it as cut"}, "method": {"name": "r²SCAN on a slab", "program": "dft"}, "notes": ["The cut breaks 2.9 Sn–O (2.30 Å) bonds per nm², besides 2.9 Sn–O (2.88 Å) contacts, for the two new faces together.", "The slab is bare and stoichiometric. A learned potential (PET-OMat) chose its cut and starting positions, from which r²SCAN relaxed it.", "The values leave out spin–orbit coupling.", "The remaining notes are on the crystal's structure and ground state.", "The gap in r²SCAN is typically 20 to 30% too narrow, by our tests."], "caution": "Some of these results are doubtful; see the notes after them.", "values": {"surface_energy_J_per_m2": null, "ionisation_energy_eV": null, "electron_affinity_eV": null}, "structure": {"cell": {"a": 11.161, "b": 4.864, "c": 16.607, "beta": 93.48}, "sites": [["Sn", "4e", 0.0242, 0.2188, 0.3654], ["Sn", "4e", 0.3021, 0.7535, 0.7849], ["Sn", "4e", 0.3563, 0.1278, 0.5368], ["P", "4e", 0.1493, 0.694, 0.4753], ["P", "4e", 0.4775, 0.2197, 0.8515], ["O", "4e", 0.0529, 0.6722, 0.9178], ["O", "4e", 0.1241, 0.7353, 0.5644], ["O", "4e", 0.1505, 0.1165, 0.9542], ["O", "4e", 0.2751, 0.6872, 0.9623], ["O", "4e", 0.3713, 0.1473, 0.3031], ["O", "4e", 0.4, 0.7053, 0.179], ["O", "4e", 0.4556, 0.5917, 0.3513], ["O", "4e", 0.4858, 0.1703, 0.4403]], "relaxed_in": "r²SCAN", "starting_structure": "a measured one from the Crystallography Open Database", "slab": {"atoms": 104, "thickness_A": 12.9, "surface_cell": {"a": 4.86, "b": 28.62, "gamma": 90.0}}}, "ground_state": {"method": "r²SCAN", "program": "dft", "energy_above_hull_meV_per_atom": 0, "magnetic_order": "none"}, "notes_on_the_results": {"notes": ["More than 3.5 Å below the face, neighbouring atoms move 0.5 Å against each other as the slab relaxes, so it may no longer be a piece of this crystal. So its figures are unreliable, and none is given as a value.", "The remaining notes are on the crystal's structure and ground state.", "An estimate puts this formula's other structure higher. It rests on a stored DFT result in the DFT code's r²SCAN+rVV10, shifted by a fit to the scale of the DFT code's r²SCAN. Only the shift depends on a structure that a learned potential relaxed."], "on_the_method": {"known_error": "None applies, since it gives no value."}}, "run_times": {"this_property": ["The learned potential PET-OMat, first guess at the structure, which DFT may not use (52 atoms): 20 s on 4 vCPUs (AMD EPYC).", "The learned potential PET-OMat, screening and relaxations of candidate slabs, 4 runs: from 3.9 min (at most 128 atoms, 1 face) to 15 min (at most 200 atoms, 5 faces) on 16 vCPUs (AMD EPYC), summing to 40 min.", "r²SCAN relaxation in a fixed cell, 5 runs (cell with vacuum): from 34 s (52 atoms, 8 k-points, 7 steps) to 2.1 min (104 atoms, 8 k-points, 9 steps) on 16 vCPUs (AMD EPYC), summing to 7.7 min.", "r²SCAN single point, 10 runs: from 12 s (52 atoms, 20 k-points) to 66 s (104 atoms, 10 k-points, cell with vacuum) on 16 vCPUs (AMD EPYC), summing to 5.3 min.", "r²SCAN single point with band energies, 3 runs: from 10 s (52 atoms, 15 k-points, bands at 1 k-point) to 2.9 min (156 atoms, 5 k-points, bands at 13 k-points, cell with vacuum) on 16 vCPUs (AMD EPYC), summing to 5.5 min.", "r²SCAN single point with band energies (52 atoms, 6 k-points, bands at 1 k-point): 28 s on 4 vCPUs (AMD EPYC).", "HSE06 single point with band energies (52 atoms, 6 k-points, bands at 5 k-points): 51 s on 32 vCPUs (AMD EPYC).", "HSE06 single point, 2 runs (cell with vacuum): 2.1 min (52 atoms, 6 k-points) and 4.3 min (104 atoms, 3 k-points) on 16 vCPUs (AMD EPYC).", "Together these used 18 vCPU-hours.", "These runs were for 3 cuts of its faces together."]}}